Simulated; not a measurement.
{"material": "amorphous SiO₂/largely crystalline HfO₂ with an oxide layer of Ho, at 3.6×10¹⁴ cations/cm²", "family": "thinner and thicker dipole layers between amorphous silica and largely crystalline hafnia", "design": {"dopant": "Ho", "codopant": null, "share": 50, "cations": 4}, "added_cations_1e14_per_cm2": {"Ho": 3.63}, "method": "Learned potentials made this structure. NEP89 quenched the two films, and PET-MAD relaxed them, and then, with every mass set to 25 u, melted the middle of the stack at 5000 K, held it at 3200 K for 4.5 ps, cooled it to 1400 K in 9 ps and then to 100 K, and relaxed it. r²SCAN in our DFT code at 500 eV (PAW, Γ point, dipole correction) then relaxed it for up to 12 steps, towards 0.12 eV/Å. Atoms tagged 0 stayed where the potentials put them, and those tagged 2 moved as one body. The undoped stacks' and crystalline oxides' values were calculated beforehand in our DFT code, with the same PAW files. A threshold shift is the vacuum step of a blank, which is the same stack with a layer of HfO₂, less this stack's. The learned potential is poor for open 4f shells, so it melted Y in place of Ho, and only the DFT relaxation tells the two apart. There Ho is trivalent, with its 4f electrons held in the core, so their levels are left out of the gap. The blank's layer has as many cations as this one. What HSE06 adds to the blank is taken from a blank with eight. No cell was tested for whether bonds still join the silica to the hafnia.", "check_against_measurements": "At this dose the method failed its check. With La, Al and Y, mean shifts from the blank were 0.165 V off, where predicting no shift gives 0.166, though the three came out in the measured order. From the stack with no layer, which wasn't the check's zero, they were 0.05 V off. The measured values were interpolated or scaled from other doses, and the other elements and quantities are unchecked at this one. No measured shift was compared for Ho.", "limits": "There is no silicon channel, gate metal or fixed charge, and the layer was put at the interface by hand. The potentials have no explicit long-range electrostatics. PET-MAD's energies favour large dipoles more than r²SCAN's do, so it probably exaggerates differences between layers. The slab's free faces can set its gap. The melt's height is fixed by an assumed volume for each oxide, which the added thickness mostly repeats.", "note": "This is one small glass. Its step scatters from glass to glass by 0.6 to 1.2 V, depending on the layer, so only the mean of many is a prediction. A state's shares are as our DFT code divides it among the atoms, and another division would give other shares.", "caution": "Some of these results are doubtful; see the notes after them.", "zero_of_the_shifts": "The blank only adds HfO₂ to HfO₂, which should shift nothing, yet its vacuum step lies 0.21 ± 0.05 V from that of the stack with no layer, for an unknown cause. So the zero of these shifts is unsure by about that much, and those from the blank were mostly more negative than the measured ones. This layer's mean shift is negative from the blank and positive from the stack with no layer, so the calculation doesn't show which way it moves a threshold.", "threshold_shift_of_all_cells_V": {"mean": -0.063, "standard_error": 0.062, "cells": 128, "mean_from_the_stack_with_no_layer": 0.15}, "r2SCAN": {"vacuum_step_hafnia_less_silica_eV": -1.702, "slab_gap_eV": 3.409, "highest_filled_state_shares": {"O": 0.95, "Si": 0.02, "Hf": 0.0, "Ho": 0.03}, "lowest_empty_state_shares": {"O": 0.4, "Si": 0.01, "Hf": 0.6, "Ho": 0.0}, "threshold_shift_V": -0.151, "largest_force_left_eV_per_angstrom": 0.057, "dopants": {"Ho": {"effective_coordination_number": 4.84, "oxygen_bond_angstrom": 2.235, "share_of_its_oxygens_on_Si": 0.88, "share_of_its_oxygens_on_Hf": 0.41}}, "Si_O_Si_bridges": 36, "oxygens_on_one_Si": 23, "O_O_bonds": 0}, "structure_from_the_learned_potentials": {"cell_angstrom": [10.5, 10.5, 28.0], "elements": "O O O O Si O Si O O O O O Si O O Si Si Si O Si Si O O O Si O Si O O Si O O O Si O O O O O Si Si O O Si O O O O O Si Si O O O O O O Si Si O Si O O O Si Si O O Si O O Si O O Hf Hf O O O O O O O O O Hf Hf O Hf O Hf Hf Hf Hf O O Hf O Hf O O O O O O O O Hf Hf O Hf Hf Hf O O O Hf O O O O O O Hf O Hf O O O O O O Hf Hf O O O Hf O O O O Hf Hf O Ho Ho Ho O O O Ho O O", "tags": "1011000011011110101110010000111011011111000100010111010000001110010100101121121211222112121112222122121112122222112222212112111112122121111222121111111111", "positions_angstrom": [[5.389, 6.397, 10.179], [8.443, 6.073, 7.854], [8.604, 2.935, 14.59], [4.827, 9.945, 11.675], [9.724, 2.888, 8.335], [2.887, 0.908, 8.04], [4.263, 3.494, 7.007], [10.034, 6.24, 5.844], [0.74, 9.057, 10.202], [1.56, 9.624, 12.71], [4.219, 4.968, 6.341], [9.524, 2.997, 12.054], [3.623, 1.773, 9.221], [7.354, 3.74, 16.804], [0.168, 7.179, 14.034], [7.697, 0.242, 5.865], [3.539, 2.971, 11.844], [8.454, 5.959, 6.221], [7.591, 1.304, 11.784], [9.401, 8.187, 13.818], [3.596, 1.796, 16.967], [3.634, 6.554, 8.202], [2.22, 6.694, 6.038], [2.601, 4.126, 12.467], [1.938, 1.7, 6.953], [7.77, 4.581, 5.63], [6.352, 8.117, 6.124], [4.83, 7.526, 5.98], [8.047, 5.455, 10.566], [5.197, 9.934, 10.11], [5.161, 6.895, 13.435], [3.028, 2.708, 6.251], [8.916, 8.753, 8.967], [8.796, 5.368, 9.231], [8.655, 2.882, 7.148], [9.092, 2.063, 9.579], [3.146, 9.266, 15.124], [2.93, 7.149, 17.186], [3.522, 1.946, 13.145], [9.008, 1.692, 11.187], [7.491, 9.409, 8.508], [9.236, 10.458, 5.421], [0.541, 7.594, 7.939], [0.31, 9.651, 11.669], [6.641, 9.567, 5.392], [3.904, 3.24, 8.6], [10.012, 4.357, 8.97], [6.788, 9.748, 9.892], [6.643, 8.289, 7.707], [4.097, 7.221, 9.667], [4.666, 9.59, 15.617], [9.591, 8.817, 12.34], [7.672, 0.173, 7.499], [9.613, 9.259, 15.057], [0.144, 10.117, 7.706], [0.609, 8.67, 5.538], [5.844, 3.1, 6.836], [0.024, 8.908, 8.787], [0.727, 7.261, 6.338], [7.322, 1.73, 5.313], [9.867, 2.978, 13.622], [2.863, 2.149, 10.598], [3.133, 7.35, 10.964], [1.306, 0.767, 5.781], [0.179, 10.134, 6.076], [7.152, 3.477, 15.128], [0.671, 2.4, 7.754], [0.074, 7.073, 17.064], [3.73, 6.478, 6.605], [7.495, 7.1, 5.579], [4.416, 8.805, 9.271], [7.357, 3.101, 6.219], [10.113, 5.222, 19.1], [10.425, 1.832, 19.057], [7.42, 7.095, 22.259], [0.808, 3.608, 18.555], [2.341, 9.034, 18.882], [8.568, 1.845, 22.687], [4.354, 3.251, 17.114], [8.894, 3.596, 20.874], [7.278, 5.303, 18.845], [10.236, 8.889, 18.987], [3.317, 5.341, 22.684], [0.92, 3.592, 20.681], [0.881, 8.844, 22.64], [1.232, 0.132, 18.665], [8.797, 5.418, 17.525], [8.569, 8.843, 22.687], [6.004, 3.765, 18.417], [6.168, 3.597, 20.674], [2.167, 3.2, 14.195], [0.287, 5.739, 15.344], [1.473, 7.285, 18.567], [7.42, 3.595, 22.26], [3.323, 8.848, 22.683], [6.127, 8.846, 22.628], [4.759, 8.847, 21.154], [5.094, 3.396, 11.668], [10.011, 8.846, 21.165], [3.322, 1.846, 22.683], [10.413, 4.16, 16.866], [3.639, 3.595, 20.866], [6.699, 4.835, 14.279], [4.588, 0.378, 16.881], [5.584, 8.412, 16.308], [3.644, 7.096, 20.874], [2.175, 5.105, 18.507], [4.759, 1.847, 21.154], [7.423, 0.094, 22.26], [0.878, 1.847, 22.642], [10.011, 1.846, 21.166], [2.173, 3.594, 22.264], [6.074, 0.004, 18.482], [2.509, 1.736, 18.208], [8.892, 7.098, 20.869], [6.122, 5.346, 22.631], [2.173, 7.095, 22.265], [6.17, 7.094, 20.672], [0.922, 7.098, 20.68], [7.907, 7.4, 17.555], [3.642, 0.098, 20.867], [8.814, 5.777, 15.574], [5.5, 1.861, 18.988], [2.177, 0.095, 22.266], [5.546, 5.878, 16.664], [6.075, 7.012, 18.348], [2.355, 4.805, 15.481], [0.431, 10.289, 16.899], [4.78, 5.347, 18.967], [0.875, 5.35, 22.632], [5.42, 10.033, 14.293], [8.565, 5.348, 22.684], [4.756, 5.345, 21.156], [3.546, 5.352, 17.039], [6.127, 1.848, 22.627], [7.815, 10.223, 17.719], [5.264, 8.782, 19.021], [6.428, 6.786, 14.905], [7.894, 7.632, 13.91], [8.895, 0.095, 20.874], [0.921, 0.094, 20.685], [6.17, 0.094, 20.674], [9.303, 8.981, 17.155], [10.007, 5.348, 21.16], [6.087, 2.342, 14.837], [1.257, 10.39, 14.846], [6.071, 5.364, 11.83], [5.781, 1.227, 12.993], [2.665, 1.742, 15.647], [4.946, 0.934, 9.538], [0.308, 4.274, 13.936], [3.614, 8.476, 12.718], [0.535, 1.868, 14.007], [10.214, 0.617, 11.385]]}, "structure_after_r2SCAN": {"cell_angstrom": [10.5, 10.5, 28.0], "elements": "O O O O Si O Si O O O O O Si O O Si Si Si O Si Si O O O Si O Si O O Si O O O Si O O O O O Si Si O O Si O O O O O Si Si O O O O O O Si Si O Si O O O Si Si O O Si O O Si O O Hf Hf O O O O O O O O O Hf Hf O Hf O Hf Hf Hf Hf O O Hf O Hf O O O O O O O O Hf Hf O Hf Hf Hf O O O Hf O O O O O O Hf O Hf O O O O O O Hf Hf O O O Hf O O O O Hf Hf O Ho Ho Ho O O O Ho O O", "tags": "1011000011011110101110010000111011011111000100010111010000001110010100101121121211222112121112222122121112122222112222212112111112122121111222121111111111", "positions_angstrom": [[5.408, 6.417, 10.132], [8.443, 6.073, 7.854], [8.697, 2.896, 14.47], [4.789, 9.988, 11.59], [9.724, 2.888, 8.335], [2.887, 0.908, 8.04], [4.263, 3.494, 7.007], [10.034, 6.24, 5.844], [0.817, 9.043, 10.155], [1.626, 9.6, 12.654], [4.219, 4.968, 6.341], [9.576, 2.977, 11.947], [3.664, 1.757, 9.185], [7.442, 3.673, 16.648], [0.24, 7.114, 13.864], [7.697, 0.242, 5.865], [3.673, 2.936, 11.775], [8.454, 5.959, 6.221], [7.68, 1.215, 11.754], [9.47, 8.126, 13.681], [3.689, 1.712, 16.822], [3.634, 6.554, 8.202], [2.22, 6.694, 6.038], [2.733, 4.097, 12.38], [1.938, 1.7, 6.953], [7.77, 4.581, 5.63], [6.352, 8.117, 6.124], [4.83, 7.526, 5.98], [8.06, 5.465, 10.561], [5.192, 9.944, 10.038], [5.226, 6.863, 13.328], [3.028, 2.708, 6.251], [8.921, 8.769, 8.989], [8.817, 5.385, 9.23], [8.655, 2.882, 7.148], [9.088, 2.022, 9.536], [3.178, 9.208, 15.04], [2.977, 7.047, 17.0], [3.666, 1.93, 13.089], [9.068, 1.644, 11.128], [7.491, 9.409, 8.508], [9.236, 10.458, 5.421], [0.541, 7.594, 7.939], [0.388, 9.645, 11.605], [6.641, 9.567, 5.392], [3.904, 3.24, 8.6], [10.012, 4.357, 8.97], [6.783, 9.713, 9.896], [6.643, 8.289, 7.707], [4.108, 7.237, 9.639], [4.71, 9.514, 15.495], [9.648, 8.808, 12.23], [7.672, 0.173, 7.499], [9.695, 9.181, 14.928], [0.144, 10.117, 7.706], [0.609, 8.67, 5.538], [5.844, 3.1, 6.836], [0.024, 8.908, 8.787], [0.727, 7.261, 6.338], [7.322, 1.73, 5.313], [9.956, 2.94, 13.501], [2.947, 2.07, 10.592], [3.168, 7.379, 10.947], [1.306, 0.767, 5.781], [0.179, 10.134, 6.076], [7.234, 3.415, 14.981], [0.671, 2.4, 7.754], [0.152, 6.99, 16.911], [3.73, 6.478, 6.605], [7.495, 7.1, 5.579], [4.402, 8.817, 9.212], [7.357, 3.101, 6.219], [10.203, 5.107, 18.938], [10.538, 1.732, 18.896], [7.53, 6.981, 22.097], [0.904, 3.514, 18.389], [2.44, 8.927, 18.711], [8.678, 1.731, 22.525], [4.453, 3.16, 16.96], [9.004, 3.482, 20.712], [7.389, 5.203, 18.693], [10.339, 8.776, 18.831], [3.427, 5.227, 22.522], [1.03, 3.478, 20.519], [0.991, 8.73, 22.477], [1.337, 0.033, 18.511], [8.895, 5.314, 17.347], [8.679, 8.729, 22.525], [6.106, 3.667, 18.263], [6.278, 3.483, 20.512], [2.255, 3.144, 14.078], [0.405, 5.694, 15.182], [1.555, 7.189, 18.406], [7.53, 3.481, 22.098], [3.433, 8.734, 22.521], [6.237, 8.732, 22.466], [4.869, 8.733, 20.992], [5.218, 3.354, 11.562], [10.121, 8.731, 21.003], [3.432, 1.731, 22.521], [10.533, 4.073, 16.699], [3.749, 3.481, 20.704], [6.76, 4.775, 14.158], [4.671, 0.3, 16.728], [5.65, 8.347, 16.164], [3.754, 6.982, 20.712], [2.28, 5.0, 18.367], [4.869, 1.733, 20.991], [7.533, -0.02, 22.098], [0.988, 1.732, 22.48], [10.121, 1.732, 21.004], [2.283, 3.48, 22.102], [6.159, -0.105, 18.323], [2.636, 1.621, 18.082], [9.002, 6.984, 20.707], [6.232, 5.232, 22.469], [2.283, 6.981, 22.102], [6.28, 6.98, 20.51], [1.032, 6.984, 20.518], [7.992, 7.299, 17.36], [3.752, -0.016, 20.705], [8.936, 5.686, 15.404], [5.598, 1.756, 18.822], [2.287, -0.02, 22.103], [5.63, 5.805, 16.532], [6.196, 6.907, 18.219], [2.461, 4.729, 15.345], [0.499, 10.219, 16.764], [4.885, 5.243, 18.813], [0.985, 5.235, 22.47], [5.432, 9.943, 14.147], [8.675, 5.234, 22.521], [4.866, 5.23, 20.994], [3.641, 5.269, 16.903], [6.237, 1.734, 22.465], [7.905, 10.107, 17.596], [5.367, 8.674, 18.873], [6.495, 6.733, 14.784], [7.968, 7.563, 13.781], [9.005, -0.019, 20.712], [1.031, -0.02, 20.522], [6.28, -0.02, 20.512], [9.393, 8.888, 17.004], [10.117, 5.234, 20.997], [6.195, 2.25, 14.718], [1.319, 10.362, 14.743], [6.115, 5.353, 11.738], [5.861, 1.148, 12.897], [2.723, 1.666, 15.528], [5.016, 0.936, 9.422], [0.408, 4.227, 13.792], [3.69, 8.49, 12.672], [0.608, 1.816, 13.887], [10.31, 0.613, 11.317]]}, "notes_on_the_results": {"known_limit": "Where our DFT code holds a lanthanide's 4f shell in the core, it uses pslibrary's PAW files with an added f projector. That projector was set by agreement with VASP, so a repeat in VASP isn't wholly independent. "}, "run_times": ["melt and quench of 2 cells with the learned potential PET-MAD, 64 runs (154 atoms): 1,901 to 5,498 s each on 4 vCPUs (AMD EPYC, Intel Xeon).", "r²SCAN relaxation in our DFT code, 128 runs (154 atoms): 103 to 530 s each on 16 vCPUs (AMD EPYC, Intel Xeon).", "HSE06 single point in our DFT code, 4 runs (154 atoms): 610 to 1,066 s each on 16 vCPUs (AMD EPYC, Intel Xeon)."]}